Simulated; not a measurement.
{"formula": "Cs5P5Se12", "space_group": "P-4", "property": "relaxed structure and ground state", "method": {"name": "vdW-DF-cx", "program": "VASP 6.6.1", "in_general": "The crystal is relaxed with density functional theory in VASP, a plane-wave PAW code, using vdW-DF-cx, a nonlocal van der Waals functional, with spin. DFT starts from a learned potential's guess (PET-MAD or PET-OMat) where that lies near the starting structure, and from the starting structure too where the guess goes far. A few collinear magnetic orders are tried wherever a moment survives, and the relaxation keeps the starting symmetry unless such an order lowers it. All this is at 0 K, for perfectly ordered crystals, without zero-point energy, spin–orbit coupling or a Hubbard U. VASP gives the energies, forces and stresses, and our own optimiser moves the atoms and the cell, with the stress corrected for the finite cutoff."}, "values": {"volume_Å3_per_atom": 32.33, "density_g_per_cm3": 4.13, "formation_energy_eV_per_atom": -0.628, "band_gap_eV": 1.31, "least_direct_gap_eV": 1.43, "magnetic_order": "none"}, "structure": {"cell": {"a": 13.766, "c": 7.507}, "sites": [["Cs", "2e", 0, 0, 0.2482], ["Cs", "4h", 0.0303, 0.3218, 0.2531], ["Cs", "4h", 0.3179, 0.3445, 0.7325], ["P", "2g", 0, 0.5, 0.7502], ["P", "4h", 0.1138, 0.7459, 0.7475], ["P", "4h", 0.2019, 0.6062, 0.7375], ["Se", "4h", 0.0373, 0.3135, 0.749], ["Se", "4h", 0.1311, 0.5209, 0.965], ["Se", "4h", 0.1517, 0.8247, 0.5042], ["Se", "4h", 0.1531, 0.8193, 0.9951], ["Se", "4h", 0.1566, 0.5301, 0.4943], ["Se", "4h", 0.3547, 0.6288, 0.7754]], "relaxed_in": "vdW-DF-cx", "starting_structure": "a measured one from the Crystallography Open Database", "before_relaxation": {"space_group": "P-4", "cell": {"a": 13.968, "c": 7.546}, "sites": [["Cs", "2e", 0, 0, 0.2477], ["Cs", "4h", 0.0355, 0.324, 0.2544], ["Cs", "4h", 0.3124, 0.3453, 0.7288], ["P", "2g", 0, 0.5, 0.754], ["P", "4h", 0.1125, 0.7436, 0.7463], ["P", "4h", 0.1994, 0.6076, 0.7322], ["Se", "4h", 0.0355, 0.3129, 0.7479], ["Se", "4h", 0.1275, 0.5222, 0.9526], ["Se", "4h", 0.1473, 0.822, 0.5089], ["Se", "4h", 0.1492, 0.8144, 0.991], ["Se", "4h", 0.1651, 0.5356, 0.4867], ["Se", "4h", 0.3466, 0.6302, 0.7868]]}}, "measured": ["Measured at 292 K: a = 13.968 Å and c = 7.546 Å (Chung et al., Chemical Communications, 2007; COD 7102351). The relaxed volume is 3.4% smaller. In the measured cell, the relaxed fractional coordinates put every atom within 0.16 Å of its measured place."], "notes_on_the_results": {"notes": ["Relaxed Cs₅P₅Se₁₂: space group P-4, 44 atoms in the primitive cell, 32.33 Å³ per atom, 4.13 g/cm³", "Neighbours: Cs1 has 8 Se at 3.69 to 3.77 Å, 2 Cs at 3.73 and 3.78 Å and 2 P at 3.83 Å [2 more Se at 4.35 Å]. Cs2 has 10 Se at 3.58 to 3.81 Å. Cs3 has 11 Se at 3.74 to 4.53 Å. P1 has 6 Se (2 at 2.44, 2 at 2.62 and 2 at 2.92 Å). P2 has 3 Se (1 at 2.18, 1 at 2.19 and 1 at 2.23 Å), 1 P at 2.28 Å and 1 Cs at 3.83 Å. P3 has 3 Se (1 at 2.15, 1 at 2.20 and 1 at 2.29 Å) and 1 P at 2.28 Å. Se1 has 2 P at 2.23 and 2.62 Å (100° apart) and 3 Cs (1 at 3.73, 1 at 3.79 and 1 at 3.89 Å). Se2 has 2 P at 2.29 and 2.44 Å (83° apart) and 4 Cs at 3.76 to 4.33 Å. Se3 and Se4 have 1 P at 2.18 to 2.19 Å and 5 Cs at 3.58 to 3.83 Å. Se5 has 2 P at 2.20 and 2.92 Å (74° apart) and 4 Cs at 3.74 to 3.83 Å. Se6 has 1 P at 2.15 Å and 4 Cs (3 at 3.77 to 3.96 and 1 at 4.53 Å).", "Formation energy: −0.628 eV per atom, from bcc Cs (space group Im-3m), black P (space group Cmce; measured enthalpies usually start from red P or else from white P, which lies higher) and trigonal Se (space group P3_121).", "Magnetism: no moments survive from a start with parallel spins.", "Band gap (vdW-DF-cx): 1.31 eV, indirect, from Γ to M. The least direct gap is 1.43 eV, at M."]}, "run_times": {"this_calculation": ["The learned potential PET-MAD, first guess at the structure, which DFT may not use (44 atoms): 14 s on 4 vCPUs (AMD EPYC).", "VASP, vdW-DF-cx single point, 2 runs (44 atoms): 5.5 min (4 k-points, spin-polarised, light settings) and 7.3 min (16 k-points) on 32 vCPUs (AMD EPYC).", "The learned potential PET-OMat, finite-difference Hessian to precondition DFT's relaxation (44 atoms): 13 s on 4 vCPUs (AMD EPYC).", "VASP, vdW-DF-cx relaxation (44 atoms, 4 k-points, 5 steps): 14 min on 32 vCPUs (AMD EPYC).", "VASP, vdW-DF-cx single point with band energies (44 atoms, 8 k-points, bands at 90 k-points): 52 min on 32 vCPUs (Intel Xeon).", "Together these used 42 vCPU-hours."]}}